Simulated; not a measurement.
{"what": "Modifying a surface, as before an etch: added HCl, on a rearranged form of bare monoclinic HfO₂(001)", "coverage": "12 HCl molecules in the cell, which is 11.4 per nm², or 3 for each (1×1) cell of the unreconstructed face", "series": "The coverage changes, through 1, 3, 6, 9 and 12 in the cell.", "method": "Plane-wave PAW DFT in our DFT code, with a smooth cutoff centred on 570 eV, a Γ-centred 2×2 mesh, a dipole correction, and Gaussian smearing of 0.02 eV, extrapolated to zero. Slabs and gases were relaxed in r²SCAN+rVV10. RPBE, rev-vdW-DF2 and HSE06 are single points on the r²SCAN+rVV10 structures and lattice, and of those only rev-vdW-DF2 has dispersion. The cell keeps the untreated lattice, so a modified layer can be strained. Energies have no zero-point, thermal or spin–orbit terms, and none is a barrier. Each slab's energy had a search for lower electronic states, spin-polarised ones included (a lighter one in HSE06). Each gas is the lowest of a few shapes, in each functional's own lowest spin, which needn't be the measured ground state.", "starting_surface": "Hf₃₂O₆₄, over 105.5 Å². The slab was cut from the bulk crystal, with 4 trilayers, of which the lowest is held. Its back is bare and relaxed. All that, and any count in its name, describes the surface as it was first made. A further search with nothing added, on learned potentials and then in DFT, found a rearranged form, which is the start here. Its energy against the first, in eV a cell, is -0.35 in r²SCAN+rVV10, -0.07 in RPBE and -0.15 in rev-vdW-DF2. Back bonds broken: 2 Hf–O. New ones: 2 Hf–O. A real surface needn't have this form.", "search": "Basin hopping with short anneals, on the learned potentials PET-MAD-XS and PET-MAD-S (1.6), which have no spin, tried 13,961 structures, with the added atoms on the surface, in its bonds and beneath it. From the lowest, 200 more were tried on another learned potential. The lowest from a search that began on the surface as it was first made was a start and a candidate too. The lowest structures on like materials, at a neighbouring coverage (after a further search) and with other added elements were also tried here, first on a learned potential. The surface's own atoms could move, but none was added or lost. A structure didn't count if a molecule had come off (but for a hydride that hydrogen bonds hold), if two like added atoms had bonded, if one lay among the held atoms, or if it stood over 6 Å above the starting top. DFT calculated 21 of them and relaxed 13, with PET-MAD-S choosing the optimiser's steps. The lowest in this cell needn't be the real surface's form, nor one that it can reach.", "known_errors": "This surface's values haven't been checked against measurements. On elemental metals, r²SCAN+rVV10 overbound 14 measured adatoms by a mean 12% of their bonds (0.41 eV), and RPBE erred by 5%. Against nine measured enthalpies of reactions among main-group gases, the bare electronic energies were off by a mean 2% (0.16 eV) in r²SCAN+rVV10, 8% in RPBE, 5% in rev-vdW-DF2 and 2% in HSE06. Against four of tungsten's fluorides, which also lack spin–orbit coupling, r²SCAN+rVV10 overbound by a mean 7% (0.9 eV). Removal energies haven't been checked against measurements, and aren't etch rates. They can jump by several eV between coverages, with how well the hole heals. Of about 1,600 whose remaining atoms another calculation also reached, a fifth were over 10% lower with the rest in its lowest known form. RPBE's removal energies can be far below the others'. In one test each on Si, TiN and HfO₂, relaxing the slabs in RPBE at its own volume raised them by 1, 5 and 19% (up to 0.65 eV), which closed under a fifth of that difference. A second search, twice as hard and from another seed, ended over 0.05 eV a cell above or below the first in 3 of 78 plain overlayers, and in 33 of 76 rebuilt layers. Those 33 differed by a median 3% of the mean reaction energy (0.04 eV), and four by over 10%. On the same structures and one k-point, VASP differed from our DFT code by a mean 0.7% in both 173 reaction energies (0.01 eV) and 100 removal energies (0.03 eV). Lower structures can still have been missed. A rebuilt layer's shift of levels depends on the structure that its search ended in, which all the methods share. In 76 such layers a second search moved it by a mean 22% (0.24 eV) in r²SCAN+rVV10, and by up to 2 eV, with a change of sign. It moved 78 plain overlayers' shifts by a mean 4%, and seven of those by 0.05 to 0.5 eV.", "lowest_structure_in_r²SCAN+rVV10": "Back bonds broken in the cell: 10. Added atoms that lie beneath a neighbour, other than H on N, O or a halogen: 3. Atoms other than H, N, O, S and halogens that lie over 1.2 Å from the starting places that they best match: 2 Hf (up to 4.8 Å; 2 lifted by over 1.5 Å, and at most 3.9). Still whole: 0 of the 12 HCl. New bonds among the surface's own atoms: 3 Hf–O. Formed, and still on the surface: 2 H₂O (2 bonded to an atom of the surface).", "reaction_energies_eV (negative is downhill)": [{"reaction": "HCl(g) → HCl(surface, split or whole)", "mean_from_the_starting_surface": {"r²SCAN+rVV10": -1.32, "RPBE": -0.66, "rev-vdW-DF2": -1.15, "HSE06": -1.05}, "methods_on_its_sign": "they agree", "mean_from_9_to_12_in_the_cell": {"r²SCAN+rVV10": -0.69, "RPBE": -0.55, "rev-vdW-DF2": -0.66, "HSE06": -0.59}}], "taking_off_an_atom": {"about": "The energy to take one atom of the surface into the gas, alone or with ligands from within 5 Å. PET-MAD-S ranked up to 12 unlike atoms that have enough within that reach, mostly with only their own and the nearest others, and DFT relaxed what the easiest of those left behind. That had no further search, so each value is an upper bound on its reaction's energy in this cell. A lone atom was taken from a modified site. Bonds and moves are net changes, since a like atom can drop into the hole. Only these products were tried.", "from_this_surface": [{"leaves_as": "HfCl₄(g)", "its_unpaired_electrons_in_r²SCAN+rVV10": 0, "energy_eV": {"r²SCAN+rVV10": 2.41, "RPBE": 0.36, "rev-vdW-DF2": 2.05, "HSE06": 1.32}, "methods_on_the_sign": "they agree", "bonds_cut": {"Hf–O": 1, "Hf–Cl": 2}, "its_ligands": "It had 4 of its 4 ligands already.", "atoms_tried": 3, "largest_move_of_the_rest_Å": 0.99}, {"leaves_as": "H₂O(g)", "its_unpaired_electrons_in_r²SCAN+rVV10": 0, "energy_eV": {"r²SCAN+rVV10": 1.0, "RPBE": 0.78, "rev-vdW-DF2": 0.92, "HSE06": 0.89}, "methods_on_the_sign": "they agree", "bonds_cut": {"Hf–O": 1}, "net_bonds_gained_by_the_rest": {"Hf–O": 1}, "its_ligands": "It had 2 of its 2 ligands already.", "atoms_tried": 7, "largest_move_of_the_rest_Å": 3.66}]}, "the_modified_layer": {"about": "All in r²SCAN+rVV10, as means over each group. For the surface's own atoms, two numbers are the values before and after the modification. Bonds are judged by distance. A back bond joins two of the starting surface's atoms, other than H and terminal groups, and counts as broken once it's 25% longer or another atom has gone into it. ICOHP (more negative for a stronger covalent bond, and not a bond energy) and the bond order ICOBI come from our DFT code's own, still provisional projection, and compare only between bonds of the same elements. Bader's charges are left out where their basins are in doubt. Löwdin's depend on the projection, and show only trends.", "added_atoms": [{"atoms": "8 Cl, bonded to 1 Hf", "height_over_those_Å": 1.34, "Bader_charge_e": -0.65, "Löwdin_charge_e": -0.33, "Cl–Hf": {"length_Å": 2.428, "range_Å": [2.32, 2.61], "ICOHP_eV": -4.95, "ICOBI": 0.83}}, {"atoms": "2 Cl, bonded to 2 Hf, with at least one of those over 0.6 Å above it", "height_over_those_Å": 0.18, "Bader_charge_e": -0.71, "Löwdin_charge_e": -0.36, "Cl–Hf": {"length_Å": 2.664, "range_Å": [2.59, 2.74], "ICOHP_eV": -2.85, "ICOBI": 0.42}}, {"atoms": "1 Cl, bonded to 1 Hf, with at least one of those over 0.6 Å above it", "height_over_those_Å": -0.85, "Bader_charge_e": -0.68, "Löwdin_charge_e": -0.3, "Cl–Hf": {"length_Å": 2.461, "ICOHP_eV": -4.44, "ICOBI": 0.69}}, {"atoms": "1 Cl, bonded to 2 Hf", "height_over_those_Å": 1.11, "Bader_charge_e": -0.67, "Löwdin_charge_e": -0.28, "Cl–Hf": {"length_Å": 2.59, "range_Å": [2.54, 2.64], "ICOHP_eV": -3.21, "ICOBI": 0.49}}, {"atoms": "12 H, bonded to 1 O", "height_over_those_Å": 0.46, "Bader_charge_e": 0.63, "Löwdin_charge_e": 0.4, "H–O": {"length_Å": 0.975, "ICOHP_eV": -9.03, "ICOBI": 0.73}}], "lowest_and_highest_added_atom_over_the_starting_top_Å": [-1.57, 4.82], "mean_distance_to_the_nearest_like_added_atom_Å": {"H": 2.39, "Cl": 3.38}, "the_surface's_atoms": [{"atoms": "4 Hf, bonded to 1 Cl of the added atoms", "rise_Å": -0.1, "Bader_charge_e": [2.64, 2.71], "change_of_Löwdin_charge_e": 0.0, "back_bonds_an_atom": {"before": 5.5, "kept": 5.2, "broken": 0.2, "new": {"O": 0.5}}, "kept_back_bonds": {"to": "O", "length_Å": [2.099, 2.107], "ICOHP_eV": [-5.24, -4.79], "ICOBI": [0.66, 0.576]}}, {"atoms": "1 Hf, bonded to 2 Cl of the added atoms", "rise_Å": -0.06, "Bader_charge_e": [2.67, 2.68], "change_of_Löwdin_charge_e": -0.07, "back_bonds_an_atom": {"before": 6.0, "kept": 5.0, "broken": 1.0}, "kept_back_bonds": {"to": "O", "length_Å": [2.125, 2.126], "ICOHP_eV": [-4.67, -4.57], "ICOBI": [0.571, 0.562]}}, {"atoms": "1 lifted Hf, bonded to 4 Cl of the added atoms", "rise_Å": 2.99, "Bader_charge_e": [2.65, 2.56], "change_of_Löwdin_charge_e": -0.31, "back_bonds_an_atom": {"before": 5.0, "kept": 1.0, "broken": 4.0, "new": {"O": 1.0}}, "kept_back_bonds": {"to": "O", "length_Å": [1.927, 2.184], "ICOHP_eV": [-7.5, -3.76], "ICOBI": [1.026, 0.445]}}, {"atoms": "1 lifted Hf, bonded to 5 Cl of the added atoms", "rise_Å": 3.93, "Bader_charge_e": [2.63, 2.51], "change_of_Löwdin_charge_e": -0.32, "back_bonds_an_atom": {"before": 5.0, "kept": 1.0, "broken": 4.0}, "kept_back_bonds": {"to": "O", "length_Å": [1.92, 2.222], "ICOHP_eV": [-7.8, -3.41], "ICOBI": [1.08, 0.393]}}, {"atoms": "8 O, bonded to 1 H of the added atoms", "rise_Å": -0.13, "Bader_charge_e": [-1.31, -1.31], "change_of_Löwdin_charge_e": 0.01, "back_bonds_an_atom": {"before": 2.5, "kept": 1.9, "broken": 0.6, "new": {"Hf": 0.2}}, "kept_back_bonds": {"to": "Hf", "length_Å": [2.055, 2.135], "ICOHP_eV": [-5.83, -4.48], "ICOBI": [0.746, 0.526]}}, {"atoms": "2 lifted O, bonded to 2 H of the added atoms", "rise_Å": 2.59, "Bader_charge_e": [-1.25, -1.26], "change_of_Löwdin_charge_e": 0.03, "back_bonds_an_atom": {"before": 2.0, "kept": 1.0, "broken": 1.0}, "kept_back_bonds": {"to": "Hf", "length_Å": [1.923, 2.203], "ICOHP_eV": [-7.65, -3.59], "ICOBI": [1.053, 0.419]}}], "broken_back_bonds_in_the_cell": 10}, "levels_eV": {"about": "The edges are the highest filled and lowest empty levels on the mesh, from the vacuum over the top face. The whole slab's are often states of its untreated back, so the upper half's take only levels with a third or more of their weight above about the starting slab's middle, and can jump by 1 eV or more as a level crosses that share. They are a thin slab's, which may be surface states, and aren't the bulk's ionisation energy or electron affinity.", "edges": {"r²SCAN+rVV10": {"before": {"whole_slab": [-7.71, -3.46], "upper_half": [-8.09, -3.24]}, "after": {"whole_slab": [-8.0, -3.76], "upper_half": [-8.25, -3.61]}}, "HSE06": {"before": {"whole_slab": [-8.45, -3.1], "upper_half": [-8.83, -2.92]}, "after": {"whole_slab": [-8.76, -3.42], "upper_half": [-8.86, -3.25]}}}, "rise_of_the_vacuum_level_over_the_held_atoms'_potential": {"r²SCAN+rVV10": 0.3, "RPBE": 0.39, "rev-vdW-DF2": 0.25, "HSE06": 0.31}}, "other_structures": {"others_that_r²SCAN+rVV10_relaxed_to_within_0.01_to_0.2_eV_a_cell": 3, "some_with_other_sites_or_bonds (which needn't be the next lowest)": [{"r²SCAN+rVV10_energy_above_this_one_eV_a_cell": 3.44, "added_atoms": "7 H bonded to 1 O; 5 Cl bonded to 1 H; 5 H bonded to 1 Cl; 4 Cl bonded to 2 Hf; 3 Cl bonded to 1 Hf. Broken bonds of the surface's own: 0."}]}, "structure": {"about": "Relaxed in r²SCAN+rVV10, in Cartesian Å, and without its 52 deepest atoms.", "cell": [[10.179, 0.0, 0.0], [0.0, 10.368, 0.0], [0.0, 0.0, 29.0]], "added": ["Cl 9.32 1.77 16.85", "Cl 1.91 6.03 16.09", "Cl 8.50 5.02 15.74", "H 1.18 4.15 15.10", "Cl 6.54 2.18 14.63", "Cl 2.35 9.39 14.62", "H 4.84 8.62 14.54", "H 1.44 2.88 14.15", "H 5.44 7.23 14.11", "Cl 3.84 4.91 13.71", "Cl 9.62 0.77 13.62", "Cl 0.33 6.97 13.24", "H 8.18 8.66 12.96", "Cl 6.86 6.55 12.86", "H 7.13 1.24 12.76", "Cl 2.67 1.76 12.62", "Cl 8.66 3.85 12.45", "H 1.25 4.75 12.29", "H 1.11 9.97 12.29", "H 6.07 4.78 12.21", "Cl 5.18 9.47 11.96", "H 4.98 0.99 10.89", "H 9.70 6.01 10.75", "H 3.77 9.43 10.46"], "others": ["Hf 8.81 2.89 14.88", "O 4.69 7.67 14.59", "O 0.76 3.46 14.54", "Hf 2.63 7.11 14.09", "O 2.95 7.09 12.06", "O 8.18 8.86 12.02", "O 7.37 1.23 11.81", "O 5.60 4.26 11.52", "O 1.77 4.56 11.50", "O 0.74 9.60 11.47", "Hf 3.81 5.38 11.12", "Hf 8.97 0.19 11.05", "Hf 1.57 7.85 10.74", "Hf 6.81 7.89 10.66", "Hf 6.88 2.90 10.61", "Hf 1.75 2.67 10.55", "O 0.00 1.72 10.44", "O 5.11 6.73 10.33", "O 5.16 1.76 10.32", "O 10.11 6.75 10.30", "O 3.14 9.02 9.81", "O 3.33 3.92 9.71", "O 8.33 9.15 9.66", "O 8.29 3.90 9.56", "O 2.71 6.44 9.46", "O 7.90 1.27 9.40", "O 7.72 6.60 9.34", "O 2.70 1.35 9.32", "O 5.89 8.80 9.00", "O 0.85 8.66 8.93", "O 0.87 3.58 8.88", "O 5.93 3.57 8.86", "Hf 4.33 7.53 8.51", "Hf 4.32 2.36 8.46", "Hf 9.38 2.44 8.46", "Hf 9.35 7.53 8.42", "Hf 2.05 10.13 8.12", "Hf 7.21 4.96 8.08", "Hf 7.17 10.14 8.07", "Hf 2.09 4.96 8.06", "O 0.40 0.92 7.74", "O 5.54 0.96 7.68", "O 5.52 6.15 7.67", "O 0.44 6.14 7.67"]}, "run_times": ["r²SCAN+rVV10 relaxation of the starting surface in our DFT code, with other functionals' single points, 2 runs (96 atoms): 621 to 896 s each on 16 vCPUs (AMD EPYC).", "r²SCAN+rVV10 relaxations of a gas in our DFT code, with other functionals' single points, 3 runs (2 to 5 atoms): 191 to 800 s each on 8 vCPUs (AMD EPYC).", "relaxations with the treatment undone, on the learned potential PET-MAD-S (1.6): 47 s on 16 vCPUs (AMD EPYC 9755).", "HSE06 single points in our DFT code, from r²SCAN+rVV10's states, 2 runs (96 to 117 atoms): 2,019 to 6,127 s each on 32 vCPUs (Intel Xeon).", "basin hopping on the learned potentials PET-MAD-XS and PET-MAD-S (1.6), 3 runs (120 atoms): 3,065 to 5,013 s each on 16 vCPUs (AMD EPYC, Intel Xeon).", "random changes to structures, with no calculation: 9 s on 4 vCPUs (AMD EPYC).", "relaxations with a learned potential, and not DFT, 5 runs (120 atoms): 1 to 38 s each on one shared H100.", "r²SCAN+rVV10 relaxations of a coverage's candidates in our DFT code, with other functionals' single points (120 atoms): 5,857 s on 16 vCPUs (AMD EPYC 9755).", "r²SCAN+rVV10 relaxations of the surfaces that products leave behind, in our DFT code, with other functionals' single points (117 atoms): 2,246 s on 16 vCPUs (AMD EPYC)."]}